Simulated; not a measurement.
{"formula": "CaCdSi2O6", "space_group": "P-1", "property": "spin–orbit splittings at the band edges", "method": {"name": "r²SCAN with spin–orbit coupling", "program": "dft", "known_error": "In our tests on 11 semiconductors with no atom heavier than tellurium, r²SCAN's split-off energies were typically 5% under the measured ones (in Carrier and Wei, arXiv:cond-mat/0403409), while its gaps are usually too narrow, and its spin splittings have had only one test against measurement (Sakano et al., arXiv:1205.3005)."}, "notes": ["The bands, and so the gap, were made self-consistent with spin–orbit coupling, with no atom moved.", "The crystal has an inversion, which with time reversal keeps every level twofold, so no band's spins are split.", "Coordinates of k are in the reciprocal axes of the conventional cell.", "The remaining notes are on the crystal's structure and ground state.", "The gap in r²SCAN is typically 20 to 30% too narrow, by our tests."], "values": {"r²SCAN_gap_without_the_coupling_eV": 4.2, "r²SCAN_gap_with_the_coupling_eV": 4.19, "valence_top_at": "zone-boundary point k = (0.5, 0, 0)", "conduction_bottom_at": "Γ", "valence_spin_splitting_meV": 0, "valence_spin_splitting_coefficient_α_eV_Å": 0, "conduction_spin_splitting_meV": 0, "conduction_spin_splitting_coefficient_α_eV_Å": 0}, "structure": {"cell": {"a": 7.306, "b": 7.881, "c": 7.858, "alpha": 79.7, "beta": 76.03, "gamma": 62.62}, "sites": [["Ca", "1a", 0, 0, 0], ["Ca", "2i", 0.0578, 0.2599, 0.2976], ["Cd", "1d", 0.5, 0, 0], ["Cd", "2i", 0.45, 0.7489, 0.6933], ["Si", "2i", 0.1811, 0.2371, 0.6836], ["Si", "2i", 0.2512, 0.7661, 0.3171], ["Si", "2i", 0.3011, 0.4569, 0.8971], ["O", "2i", 0.0647, 0.7161, 0.2955], ["O", "2i", 0.1719, 0.4145, 0.7742], ["O", "2i", 0.1824, 0.6859, 0.9036], ["O", "2i", 0.2267, 0.9605, 0.1936], ["O", "2i", 0.2328, 0.7784, 0.5213], ["O", "2i", 0.2736, 0.2409, 0.4777], ["O", "2i", 0.2907, 0.0404, 0.8022], ["O", "2i", 0.3257, 0.3141, 0.073], ["O", "2i", 0.4678, 0.5862, 0.2317]], "relaxed_in": "r²SCAN", "starting_structure": "a guess, made by putting other elements into another crystal's structure, and relaxing or resizing it with learned potentials"}, "ground_state": {"method": "r²SCAN", "program": "dft", "energy_above_hull_meV_per_atom": 0, "magnetic_order": "none"}, "notes_on_the_results": {"notes": ["Without the coupling, neither edge is a threefold level that lies clear of the other bands, so no split-off energy is given."]}, "run_times": {"this_property": ["r²SCAN+SOC single point with band energies (30 atoms, 36 k-points, with a search for the band edges over many further k-points): 45 s on 16 vCPUs (Intel Xeon)."]}}